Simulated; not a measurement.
{"formula": "LiFe2P3O10", "space_group": "P2_1/m", "property": "relaxed structure and formation energy", "method": {"name": "r²SCAN+U (U = 2.5 eV on Fe)", "program": "dft", "known_error": "On oxides and halides with a U in our tests, it missed measured formation enthalpies by 0.03 eV per atom and volumes by 1% on average. Its competing phases and elements may have used any of our builds. Put on one zero, their energies agreed within 0.13 meV per atom in nine of ten, but about one magnetic run in fifty ended in another state."}, "notes": ["A learned potential took the relaxation's first steps, and DFT finished it. No distortion of lower symmetry was looked for, except any that an order of spins or orbitals brings, so the crystal may be unstable against one.", "The hull is built from a list of measured and predicted phases of these elements, in the same method. Most of those were relaxed by a learned potential and then loosely by DFT, which in a few left the potential's cell as it was.", "The energies of the metals with a U, and of O₂, F₂ and Cl₂, each have a shift that is fitted to measured formation enthalpies.", "A label such as P1 counts that element's sites, in the structure's order.", "The formation energy is relative to bcc Li, Fe's fitted energy, black P (measured enthalpies usually start from red P or else from white P, which lies higher) and O₂'s fitted energy.", "Our list of phases has no other structure of this formula, so none was compared.", "The relaxed crystal is itself among the listed phases, one from the Materials Project.", "In our tests on oxides, the gap in r²SCAN with a U missed measured ones by 0.5 eV on average, and was about as often too wide as too narrow.", "r²SCAN+U can choose the wrong magnetic order, or give one to a crystal that really has none."], "caution": "Some of these results are doubtful; see the notes after them.", "values": {"formation_energy_eV_per_atom": -2.332, "energy_above_hull_meV_per_atom": 0, "band_gap_eV": 3.29, "gap_is_direct": false, "least_direct_gap_eV": 3.35, "density_g_per_cm3": 3.47, "volume_Å3_per_atom": 11.1, "magnetic_order": "antiferromagnetic", "kind_of_order_is_decided_in_this_method": true, "net_moment_μB_per_formula_unit": 0.0, "dimensions_of_bonding": 3, "is_polar": false, "nearest_neighbours_Å": {"P–O": 1.5, "Li–O": 2.0, "Fe–O": 2.09}, "neighbours": {"Li": "4 O (2 at 2.00 and 2 at 2.07 Å) [LiO₄ square, angles 84 to 96°]", "Fe": "6 O at 2.09 to 2.18 Å [FeO₆ octahedron, angles 79 to 115°]", "P1, P2 and P3": "4 O at 1.50 to 1.63 Å", "O1, O4 and O6": "1 P at 1.51 to 1.52 Å and 2 Fe at 2.10 to 2.18 Å", "O2 and O3": "2 P at 1.57 to 1.63 Å (125 to 145° apart)", "O5 and O7": "1 P at 1.50 to 1.52 Å, 1 Li at 2.00 to 2.07 Å and 1 Fe at 2.09 to 2.13 Å"}, "shortest_distances_of_other_pairs_Å": {"Li–Fe": 3.05, "Fe–Fe": 3.16}, "lowest_mixture_of_other_formulas": [{"formula": "Li2Fe3(P2O7)2", "space_group": "P2_1/c", "share_of_atoms": 0.479, "formation_energy_eV_per_atom": -2.342, "structure_is_from": "the Materials Project"}, {"formula": "LiFeP3O9", "space_group": "P2_12_12_1", "share_of_atoms": 0.292, "formation_energy_eV_per_atom": -2.388, "structure_is_from": "the Materials Project"}, {"formula": "Fe2P2O7", "space_group": "P2_1/c", "share_of_atoms": 0.229, "formation_energy_eV_per_atom": -2.231, "structure_is_from": "the Materials Project"}], "energy_above_that_mixture_meV_per_atom": -2}, "structure": {"cell": {"a": 4.596, "b": 8.591, "c": 9.061, "beta": 96.72}, "sites": [["Li", "2a", 0, 0, 0], ["Fe", "4f", 0.0438, 0.0661, 0.3324], ["P", "2e", 0.3323, 0.25, 0.824], ["P", "2e", 0.4627, 0.25, 0.1403], ["P", "2e", 0.6059, 0.25, 0.5345], ["O", "2e", 0.3056, 0.25, 0.4458], ["O", "2e", 0.5578, 0.25, 0.9726], ["O", "2e", 0.5619, 0.25, 0.7081], ["O", "2e", 0.7572, 0.25, 0.235], ["O", "4f", 0.1607, 0.1016, 0.8184], ["O", "4f", 0.2213, 0.6016, 0.4859], ["O", "4f", 0.2831, 0.103, 0.1534]], "relaxed_in": "r²SCAN+U (U = 2.5 eV on Fe)", "before_relaxation": {"source": "a calculated one from the Materials Project", "space_group": "P2_1/m", "cell": {"a": 4.704, "b": 8.701, "c": 9.098, "beta": 96.45}, "sites": [["Li", "2a", 0, 0, 0], ["Fe", "4f", 0.0335, 0.0686, 0.3338], ["P", "2e", 0.3319, 0.25, 0.8233], ["P", "2e", 0.4588, 0.25, 0.1424], ["P", "2e", 0.6016, 0.25, 0.5347], ["O", "2e", 0.3034, 0.25, 0.4486], ["O", "2e", 0.5501, 0.25, 0.9733], ["O", "2e", 0.5644, 0.25, 0.7099], ["O", "2e", 0.7517, 0.25, 0.2345], ["O", "4f", 0.1635, 0.1017, 0.8163], ["O", "4f", 0.2284, 0.6021, 0.4873], ["O", "4f", 0.2838, 0.103, 0.1571]]}}, "notes_on_the_results": {"notes": ["Through its 4 O, Li shares edges with 2 Fe, and corners with 4 P. Through its 6 O, Fe shares edges with 1 Li and 2 Fe, and corners with 6 P. Through its 4 O, P1 shares corners with 2 Li, 2 Fe and 2 P (P–O–P 125 to 145°). Through its 4 O, P2 shares corners with 2 Li, 4 Fe and 1 P (P–O–P 125°). Through its 4 O, P3 shares corners with 6 Fe and 1 P (P–O–P 145°).", "Occupations of the d shells' natural orbitals, out of 1 for each spin, with U = 2.5 eV on Fe: Fe, majority 1.00 × 3, 0.99 × 2 and minority 0.99, 0.09, 0.08, 0.03 × 2.", "The electrons with a U may settle in several states, and this is the lowest that a search found in this cell.", "The band gap is indirect, from the zone-boundary point k = (0.5, 0.5, 0) to Γ. The least direct gap lies at the zone-boundary point k = (0.5, 0.5, −0.5). Here k is in the reciprocal axes of the conventional cell."]}, "run_times": {"relaxation_and_ground_state": ["The learned potential PET-OMat, first guess at the structure, which DFT may not use (32 atoms): 12 s on 4 vCPUs (AMD EPYC).", "r²SCAN+U single point, 26 runs (spin-polarised): from 10 s (32 atoms, 16 k-points, light settings) to 2.8 min (32 atoms, 108 k-points) on 16 vCPUs (Intel Xeon), summing to 15 min.", "r²SCAN+U single point (32 atoms, 36 k-points, light settings): 11 s on 4 vCPUs (AMD EPYC).", "r²SCAN+U search for the lowest filling of the orbitals, 2 runs (32 atoms, 8 k-points, spin-polarised, light settings): 37 s to 32 min each on 4 vCPUs.", "r²SCAN+U relaxation (32 atoms, 36 k-points, spin-polarised, 7 steps): 56 s on 16 vCPUs (Intel Xeon).", "r²SCAN+U single point with band energies, 2 runs (32 atoms, 108 k-points, spin-polarised): 66 s (bands at 58 k-points) and 1.8 min (bands at 101 k-points) on 16 vCPUs (Intel Xeon).", "Together these used 7.3 vCPU-hours."]}}